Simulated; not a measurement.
{"property": "capture of carriers at a defect's level", "host": "β-Ga₂O₃", "formula": "Ga2O3", "space_group": "C2/m", "defect": "C on a site of O next to a vacancy of O", "symbol": "C_O–v_O", "level": "(+2/+1)", "lies_on": "site 1 of O's 3 kinds (3 Ga at a mean 1.91 Å in the crystal) and site 2 of O's 3 kinds (4 Ga at a mean 2.01 Å in the crystal)", "method": "Every value is calculated by DFT, and not measured, in our plane-wave PAW DFT code. Each is under its method's name: the screened hybrid HSE06; DD-r²SCAN, which is r²SCAN with a share of 1/ε∞ = 0.265 of unscreened exact exchange; the middle-range hybrid HISS; or plain r²SCAN, whose gap is too narrow. The cell has 170 sites, on r²SCAN's lattice, with one mean-value k-point and smooth cutoffs centred on 510 eV (HSE06 and HISS) and 540 eV (DD-r²SCAN and r²SCAN). Each charge's start came from a search of many sites, shapes and spins in r²SCAN and HSE06, on an earlier build. HSE06 relaxed those starts. To find two states that a downhill path joins, one charge's structure is then given the other charge and relaxed. Each method relaxed both states at those spins, and followed each along the line through the minima, with closed shells kept unpolarised. Lower electronic states were searched for at both minima's structures, and not at the other points. The points take a looser SCF tolerance than the default, which moved a test's energy by under 0.2 meV. Where the carrier leaves its orbital on the defect, the difference of the two curves is extended as a straight line. Levels have Kumagai and Oba's correction (Phys. Rev. B 89, 195205), and count from that method's own band edges. The ions beyond the cell are added, as a second vibration that a point charge displaces, to the relaxation energies, Huang–Rhys factors, light, barriers and cross-sections. Cross-sections follow Alkauskas, Yan and Van de Walle (Phys. Rev. B 90, 075202), on each method's anharmonic curves. All take HSE06's electron–phonon coupling with the bands within 26 meV of the edge, uncorrected for the cell's charge, and a point charge's Sommerfeld factor at HSE06's harmonic mean mass. That analysis is by our own code. There is no spin–orbit coupling, dispersion term, vibrational entropy or narrowing of the gap by vibrations.", "lab_check": {"result": "This kind missed most of the marks that were set before it was compared with measurements. Only its levels passed. The figures are HSE06's, mostly for Si, Ge and GaN, and no gate oxide or silicon nitride was checked.", "levels": "Passed in HSE06 and DD-r²SCAN, and missed in the other two. 55 of 57 were found, and missed by 0.13 eV on average (10% of the gap), and by up to 0.67. DD-r²SCAN's missed by 0.13, HISS's by 0.18 and r²SCAN's by 0.28. Differences within a host missed by 0.14 eV, which is 90% of their mean size, though those over 0.2 eV had the right sign in 93% of pairs. The only three in oxides (Ga₂O₃ and ZnO) were all about 0.4 eV too shallow (34 to 71% of their depth). HSE06's gaps of GaN and AlN are 8% too narrow, and the other hybrids' 5 to 16% too wide. Oxides' gaps may be further off.", "relaxation_energies": "Missed. 20 were too large by 0.17 eV on average (53% of the measured mean), as an offset and not a factor, and the other hybrids' were larger still. In GaN about 0.07 eV of that comes from how the measured ones are defined. Changes within a host were good to 28%, and those over 0.1 eV had the right sign in 96% of pairs. Ten phonon energies were 37% too low, largely as they leave out the ions beyond the cell.", "light": "Missed. All 16 energies were too low, by 0.45 eV on average (17%; DD-r²SCAN's missed by 12% and HISS's by 11%) and by up to 1.3 in ZnO, though changes over 0.2 eV within a host all had the right sign. Ten widths in GaN were within 11% on average, but their order was unreliable.", "cross_sections": "Missed badly. 30 of 44 got a value. The 16 that release under three times their relaxation energy were off by a median factor of 10, and by up to 10⁵. The other 14 were off by a median factor of about 6,000, and by up to 10¹⁰ or more, nearly all too low, as were all 7 at attractive centres.", "barriers": "Missed. The cross-sections' own had a value for only 11, which missed by 0.02 eV on average, or as much as their size. Of the 16 classical barriers on the curves, 8 were under 0.1 eV, and the rest were 0.12 to 2.3 eV. So a high barrier or a small cross-section here doesn't show that the real capture is slow."}, "known_error": "A random sample, of 69 levels of 25 defects, was repeated in HSE06 in a cell about twice as large, at one k-point. In gaps over 2 eV the levels moved by 0.3% of the gap on average, the relaxation energies by 1.5% of their mean and the barriers by 5% of theirs. In narrower gaps those were 1.3%, 7% and 27%, the last mostly in a few cases. Cross-sections typically moved under twofold, but at worst by over 10⁵ (in Ge). By the later, fuller set of those repeats, about one in nine distances between the minima, and one in seven Huang–Rhys factors, moved by 10% or more. Searching 26 crossings in all coordinates changed their barriers by about 20% of their mean, and lowered 5 by over 0.1 eV. In a small cell, VASP's HSE06 repeated 172 sums of the two relaxation energies to 0.3% of their mean in the wider gaps, and to 0.5% in the narrower. In one more it ended in another electronic state, and was 55% higher. A barrier that rests on an extended curve is rough. Searching 61 defects again, with three times the random moves, found a lower state at 7 of their 183 stable charges (4%).", "definitions": "Q is the mass-weighted distance along the straight line from the higher charge's minimum (x = 0) to the lower's (x = 1). A charge's relaxation energy is its energy at the other's structure above its own minimum. Its phonon energy is from the cell's curvature along Q about that minimum, and its Huang–Rhys factor counts the phonons in its relaxation. A barrier on the curves is the least classical energy at which the two states meet, with the carrier at its band's edge. Tunnelling or a crossing off the line can make a real activation energy far lower, and a repulsive centre's field adds to it. Marcus's is (released − λ)²/4λ, for the mean relaxation energy λ, where the two are within twofold. A capture is inverted if it releases more than the final charge's relaxation energy. Light's energies are vertical ones, between the level and that band's edge. They're given where they lie in the gap and both charges keep the carrier on the defect, and don't show that it glows. A width is at half height, for a Gaussian. It takes one vibration along the line for all those in the cell, and so is narrower than they would give wherever soft and stiff ones both take part. A cross-section is for direct capture by many phonons alone, into one final structure, and is the coefficient over √(3kT/m), with the density-of-states mass. It leaves out capture through excited or hydrogen-like states, other vibrations, Auger capture and light, so a real one can be far larger. The carrier is taken to be in its band, though many oxides trap holes by themselves. A host's atom between the sites, with an empty site beside it, has sometimes just swung aside by about 1 Å, with its bonds whole. A small v is a vacancy.", "notes_with_values_in_HSE06_unless_they_name_another_method": ["In this host HSE06 traps a hole with no defect, about 0.24 eV from its band's edge. So a defect binds one only by as much as its level is deeper than that.", "Some of these results are doubtful; see the notes after them."], "band_gap_eV": {"HSE06": 4.21, "DD-r²SCAN": 5.54, "HISS": 5.39, "r²SCAN": 3.02}, "level_above_valence_band_eV": {"HSE06": 1.79, "DD-r²SCAN": 2.38, "HISS": 2.42, "r²SCAN": 0.9}, "distance_between_the_minima_u½Å": {"HSE06": 1.85, "DD-r²SCAN": 1.9, "HISS": 1.95, "r²SCAN": 1.74}, "longest_move_of_an_atom_Å": {"HSE06": 0.12, "DD-r²SCAN": 0.11, "HISS": 0.11, "r²SCAN": 0.12}, "part_of_each_relaxation_energy_from_ions_beyond_the_cell_eV": 0.3, "states": [{"charge": 2, "net_spin_μB": 0, "structure_in_HSE06": "One Ga lies between the sites, with 4 O at 1.79 to 2.04 Å. One C lies on a 3-fold site of O, with 3 Ga at 1.96 to 2.01 Å. A 4-fold site of Ga is empty, 1.01 Å from the Ga and 4.01 Å from the C. A 4-fold site of O is empty, 2.86 Å from the Ga and 2.37 Å from the C. The two empty sites are 1.87 Å apart. Those two atoms are 4.88 Å apart.", "relaxation_energy_eV": {"HSE06": 0.93, "DD-r²SCAN": 0.98, "HISS": 1.02, "r²SCAN": 0.82}, "phonon_energy_meV": {"HSE06": 40, "DD-r²SCAN": 40, "HISS": 40, "r²SCAN": 39}, "Huang_Rhys_factor": {"HSE06": 20.0, "DD-r²SCAN": 21.0, "HISS": 22.0, "r²SCAN": 17.0}}, {"charge": 1, "net_spin_μB": 1, "structure_in_HSE06": "One Ga lies between the sites, with 4 O at 1.79 to 2.04 Å. One C lies on a 3-fold site of O, with 3 Ga at 1.91 to 1.94 Å. A 4-fold site of Ga is empty, 1.02 Å from the Ga and 4.08 Å from the C. A 4-fold site of O is empty, 2.87 Å from the Ga and 2.40 Å from the C. The two empty sites are 1.87 Å apart. Those two atoms are 4.96 Å apart.", "relaxation_energy_eV": {"HSE06": 0.95, "DD-r²SCAN": 0.99, "HISS": 1.03, "r²SCAN": 0.86}, "phonon_energy_meV": {"HSE06": 40, "DD-r²SCAN": 40, "HISS": 40, "r²SCAN": 40}, "Huang_Rhys_factor": {"HSE06": 20.0, "DD-r²SCAN": 21.0, "HISS": 22.0, "r²SCAN": 18.0}}], "electron_capture": {"reaction": "C_O–v_O(+2) + e⁻ → C_O–v_O(+1)", "centre": "attractive", "energy_released_eV": {"HSE06": 2.41, "DD-r²SCAN": 3.16, "HISS": 2.98, "r²SCAN": 2.12}, "Marcus's_barrier_eV": {"HSE06": 0.58, "DD-r²SCAN": 1.19, "HISS": 0.93, "r²SCAN": 0.49}, "emitted_light_eV": {"HSE06": 1.47, "DD-r²SCAN": 2.16, "HISS": 1.95, "r²SCAN": 1.26}, "its_width_at_0_K_eV": {"HSE06": 0.52, "DD-r²SCAN": 0.54, "HISS": 0.54, "r²SCAN": 0.51}, "absorbed_light_that_frees_the_carrier_eV": {"HSE06": 3.34, "DD-r²SCAN": 4.14, "HISS": 3.99, "r²SCAN": 2.94}, "doubts_on_the_cross_section": "With the coupling at C_O–v_O(+2) instead, HSE06 gives 1.1e-20 cm². An attractive centre often captures much faster through its hydrogen-like states.", "direct_multiphonon_cross_section_at_300_K_cm²": {"HSE06": 5.6e-22, "DD-r²SCAN": "under 1e-24", "HISS": "under 1e-24", "r²SCAN": 5.5e-21}, "in_HSE06": {"coupling_eV_per_u½Å": 0.0011, "coupling_taken_at": "C_O–v_O(+1)", "Sommerfeld_factor_at_300_K": 15.0, "coefficient_at_300_K_cm³_per_s": 1.3e-14, "cross_section_cm²": {"150 K": 1.8e-22, "450 K": 2.6e-21}, "its_activation_energy_near_300_K_eV": 0.08}}, "hole_capture": {"reaction": "C_O–v_O(+1) + h⁺ → C_O–v_O(+2)", "centre": "repulsive", "energy_released_eV": {"HSE06": 1.79, "DD-r²SCAN": 2.38, "HISS": 2.42, "r²SCAN": 0.9}, "barrier_on_the_curves_eV": {"r²SCAN": 0.0}, "Marcus's_barrier_eV": {"HSE06": 0.19, "DD-r²SCAN": 0.49, "HISS": 0.47, "r²SCAN": 0.0}, "emitted_light_eV": {"HSE06": 0.87, "DD-r²SCAN": 1.4, "HISS": 1.4, "r²SCAN": 0.08}, "its_width_at_0_K_eV": {"HSE06": 0.51, "DD-r²SCAN": 0.53, "HISS": 0.53}, "absorbed_light_that_frees_the_carrier_eV": {"HSE06": 2.74, "DD-r²SCAN": 3.38, "HISS": 3.44, "r²SCAN": 1.76}, "doubts_on_the_cross_section": "A point charge overstates the repulsion of so heavy or weakly screened a carrier.", "direct_multiphonon_cross_section_at_300_K_cm²": {"HSE06": 6.4e-24, "DD-r²SCAN": "under 1e-24", "HISS": "under 1e-24", "r²SCAN": 6.7e-22}, "in_HSE06": {"coupling_eV_per_u½Å": 0.0018, "coupling_taken_at": "C_O–v_O(+2)", "Sommerfeld_factor_at_300_K": 1.4e-05, "coefficient_at_300_K_cm³_per_s": 3.9e-17, "cross_section_cm²": {"150 K": "under 1e-24", "450 K": 7.3e-23}, "its_activation_energy_near_300_K_eV": 0.16}}, "agreement_between_methods": {"the_level_lies": {"in the gap's lower half": "HSE06, DD-r²SCAN, HISS and r²SCAN"}, "the_lower_barrier_on_the_curves_is": {"the hole's": "HSE06, DD-r²SCAN, HISS and r²SCAN"}, "the_electron's_capture_is": {"inverted": "HSE06, DD-r²SCAN, HISS and r²SCAN"}, "the_hole's_capture_is": {"inverted": "HSE06, DD-r²SCAN, HISS and r²SCAN"}, "range_of_λ_among_the_hybrids_as_percent_of_its_mean": 9}, "atoms_in_HSE06": {"orbital_that_takes_the_carrier": "By Löwdin's projections at x = 0.5 and one k-point, which can make like atoms differ, it has 76% on C1 (mostly p), and 1% on the half of the atoms that is furthest from the defect.", "bonds_and_near_distances_that_change_most_Å_from_+2_to_+1": ["Ga2–Ga3 3.502 → 3.387", "Ga2–O6 2.065 → 2.168", "Ga3–O5 2.075 → 2.176", "Ga7–O6 2.119 → 2.024", "O5–Ga6 2.117 → 2.024", "Ga4–C1 2.011 → 1.936", "Ga3–C1 1.963 → 1.914"], "shortest_distances_between_a_vacancy's_neighbours_Å": ["Ga–Ga 3.43 → 3.44 (3.11 in the perfect crystal)", "Ga–Ga 3.50 → 3.39 (3.04 in the perfect crystal)", "Ga–Ga 3.44 → 3.45 (3.11 in the perfect crystal)", "Ga–Ga 4.42 → 4.43 (3.45 in the perfect crystal)", "Ga–Ga 4.44 → 4.44 (3.45 in the perfect crystal)", "Ga–Ga 4.47 → 4.48 (3.28 in the perfect crystal)"], "columns": "atom | place at x = 0, in Å from the defect's middle | move to x = 1, in Å | moments at x = 0 and 1, in μB | Bader charges likewise", "nearest_atoms": ["C1 | 1.12 0.00 -2.55 | 0.12 0.00 -0.01 | 0.00 0.68 | -0.90 -1.27", "Ga1 | -1.40 0.01 1.63 | 0.00 -0.01 0.00 | 0.00 0.00 | 1.95 1.95", "O1 | -0.17 0.01 2.94 | 0.00 -0.01 0.00 | 0.00 0.00 | -1.31 -1.31", "O2 | -1.52 1.55 0.71 | 0.00 0.00 0.01 | 0.00 0.00 | -1.33 -1.33", "O3 | -1.52 -1.53 0.71 | -0.01 -0.01 0.01 | 0.00 0.00 | -1.33 -1.33", "Ga2 | 0.99 -1.75 -1.68 | -0.03 0.06 -0.04 | 0.00 0.04 | 1.87 1.80", "Ga3 | 0.96 1.75 -1.68 | -0.02 -0.06 -0.05 | 0.00 0.04 | 1.87 1.80", "Ga4 | 0.85 0.00 -4.54 | 0.01 0.00 0.08 | 0.00 0.06 | 1.83 1.78", "O4 | -3.43 0.00 1.69 | 0.00 0.00 0.00 | 0.00 0.00 | -1.34 -1.35", "Ga5 | 2.94 0.00 0.53 | 0.00 0.00 0.00 | 0.00 0.00 | 2.01 2.01", "O5 | 2.86 1.45 -0.89 | 0.06 0.04 0.07 | 0.00 0.02 | -1.34 -1.34", "O6 | 2.87 -1.46 -0.89 | 0.05 -0.04 0.07 | 0.00 0.01 | -1.34 -1.35", "Ga6 | 2.71 3.03 0.51 | 0.01 -0.02 -0.01 | 0.00 0.00 | 2.05 2.05", "Ga7 | 2.72 -3.04 0.51 | 0.01 0.02 -0.01 | 0.00 0.00 | 2.05 2.05"]}, "curves_in_HSE06": {"columns": "x | Q in u½Å | the cell's energy in eV above its own minimum, of C_O–v_O(+2) | of C_O–v_O(+1). Brackets mark a point that the curve leaves out, as one charge's electrons are changing their state there or before it, and a dash one that wasn't obtained.", "points": ["-1.98 | -3.66 | 2.597 | –", "-1.46 | -2.69 | 1.400 | (3.779)", "-0.96 | -1.77 | 0.602 | 2.463", "-0.47 | -0.86 | 0.142 | 1.396", "0.00 | 0.00 | 0.000 | 0.651", "0.25 | 0.46 | 0.040 | 0.367", "0.50 | 0.92 | 0.160 | 0.163", "0.75 | 1.38 | 0.358 | 0.041", "1.00 | 1.85 | 0.631 | 0.000", "1.46 | 2.70 | 1.331 | 0.140", "1.96 | 3.61 | 2.335 | 0.600", "2.46 | 4.55 | 3.596 | 1.400", "2.99 | 5.53 | (5.115) | 2.599"]}, "host_crystal": {"primitive_cell_Å": ["0.0000 3.0398 0.0000", "-1.3888 0.0000 5.6410", "6.1283 -1.5199 0.0022"], "supercell_matrix": [[-2, -2, -1], [-4, 1, 0], [1, -1, -2]], "nearest_image_Å": 12.6, "means_over_directions_in_r²SCAN": {"optical_permittivity": 3.78, "static_permittivity": 11.0, "mean_longitudinal_optical_phonon_meV": 80}, "masses_of_one_band_and_valley_in_HSE06": {"electron": {"density_of_states": 0.27, "harmonic_mean": 0.27}, "hole": {"density_of_states": 3.7, "harmonic_mean": 3.6}}}, "notes_on_the_results": {"notes_with_values_in_HSE06_unless_they_name_another_method": ["This C_O–v_O(+2) lies 1.18 eV above the lowest that was found at that charge, which lies on site 2 of O's 3 kinds (4 Ga at a mean 2.01 Å in the crystal) and site 3 of O's 3 kinds (3 Ga at a mean 1.87 Å in the crystal). The level between the two charges' lowest states, which needs a change of site, is at 2.97 eV from the valence band's edge.", "C_O–v_O(+1) is never the lowest charge (a negative U), by at least 0.18 eV: +2 and 0 are equal at 2.80 eV from the valence band's edge, though their lowest states and its own aren't all on one kind of site."]}, "run_times": ["HSE06 relaxation and search for lower electronic states in our DFT code, 4 runs (169 atoms): 20 to 40 s each on one H100.", "HSE06 in our DFT code: both charges' relaxations, the points of both curves, and the searches for lower electronic states (169 atoms): 245 s on one H100.", "HSE06 relaxation of the perfect supercell, and band edges in the primitive cell, in our DFT code (170 atoms): 19 s on one H200.", "HSE06 electron–phonon couplings with the band edges in our DFT code (169 atoms): 169 s on one H100.", "DD-r²SCAN in our DFT code: both charges' relaxations, the points of both curves, and the searches for lower electronic states (169 atoms): 282 s on one H100.", "DD-r²SCAN relaxation of the perfect supercell, and band edges in the primitive cell, in our DFT code (170 atoms): 17 s on one H200.", "HISS in our DFT code: both charges' relaxations, the points of both curves, and the searches for lower electronic states (169 atoms): 369 s on one H100.", "HISS relaxation of the perfect supercell, and band edges in the primitive cell, in our DFT code (170 atoms): 51 s on one H200.", "r²SCAN in our DFT code: both charges' relaxations, the points of both curves, and the searches for lower electronic states (169 atoms): 1,443 s on 32 vCPUs (AMD EPYC 9755).", "r²SCAN relaxation of the perfect supercell, and band edges in the primitive cell, in our DFT code (170 atoms): 20 s on 32 vCPUs (AMD EPYC)."]}